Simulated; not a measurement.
{"formula": "MnIr6Ga5", "space_group": "Immm", "property": "Bader charges", "method": {"name": "r²SCAN, with Bader's analysis of the density", "program": "our DFT code", "known_error": "In our tests on over 100 crystals, our DFT code's and VASP's mean charges of an element differed by 0.01 e in the median, and by about 0.3 e at most, in perchlorates, where our DFT code's match a calculation with all the electrons."}, "notes": ["A Bader charge is not an oxidation state: in a salt it's usually smaller, and in an alloy it also counts how the atoms share the space.", "Our own script averages the atoms' charges, and gives any maximum of the density on a bond between two like atoms of a non-metal or metalloid to those atoms.", "Electrons between the atoms, as in an electride, count as an atom's unless the density has a maximum there.", "The values leave out spin–orbit coupling.", "The remaining notes are on the crystal's structure and ground state.", "r²SCAN can give a metal moments that are too large, or that the real one lacks, and can choose the wrong order."], "caution": "The crystal's structure or ground state is in some doubt; see the notes after the results.", "values": {"mean_charges_e": {"Mn": 0.99, "Ir": -0.9, "Ga": 0.88}, "mean_basin_volumes_Å3": {"Mn": 9.3, "Ir": 18.0, "Ga": 9.7}}, "structure": {"cell": {"a": 4.273, "b": 6.065, "c": 12.827}, "sites": [["Mn", "2a", 0, 0, 0], ["Ir", "4h", 0, 0.2421, 0.5], ["Ir", "8l", 0, 0.2534, 0.1694], ["Ga", "2d", 0.5, 0, 0.5], ["Ga", "4i", 0, 0, 0.3321], ["Ga", "4j", 0.5, 0, 0.1607]], "relaxed_in": "r²SCAN", "starting_structure": "a calculated one from the Alexandria database"}, "ground_state": {"method": "r²SCAN", "program": "our DFT code", "energy_above_hull_meV_per_atom": 0, "magnetic_order": "antiferromagnetic", "kind_of_order_is_decided_in_this_method": false}, "notes_on_the_results": {"notes": ["The remaining notes are on the crystal's structure and ground state.", "The magnetic order is undecided, since the lowest states are too close to rank with confidence."]}, "run_times": {"this_property": ["Our DFT code, r²SCAN single point with Bader charges (48 atoms, 144 k-points, spin-polarised): 5.0 min on 16 vCPUs (AMD EPYC)."]}}